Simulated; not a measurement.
{"formula": "Ba2AgZn3Bi4", "space_group": "P-4m2", "property": "optical response and colour of a metal", "method": {"name": "r²SCAN+rVV10", "program": "dft", "known_error": "In our tests on 21 metals, its reflectance near 633 nm missed the measured one by 4 percentage points in the median, but by 19 to 28 in copper, TiN and AuAl₂, and in an earlier test by 38 in VN."}, "notes": ["The spectrum is that of independent particles, without local fields or spin–orbit coupling. The free electrons' damping isn't calculated, but taken as 0.1 eV. The transitions between bands are smeared by 0.1 eV, and their lifetimes, which would smooth peaks and dips, are left out.", "A reflectance is a flat surface's at normal incidence, and the colour is that of its mirror reflection in daylight. They and ε are means over polarisations. The film is free-standing and has that mean ε, and the sunlight is AM1.5G. The sphere is far smaller than the wavelength, and a value for a range is a mean over photon energy.", "The lowest plasmon is taken as the first energy at which ε₁ rises through zero with an ε₂ under 2, or under 5 if that zero is sharp. The strongest peak of energy loss can lie far higher. Over 8 eV ε₁ often grazes zero, so the plasmon can be many eV wide, and another zero could have counted. Its energy hasn't been tested against measurement."], "values": {"unscreened_plasma_energy_of_free_electrons_eV": 4.57, "least_unscreened_plasma_energy_over_polarisations_eV": 0.94, "polarisation_of_plasmon_and_onset": "across c", "lowest_plasmon_eV": 11.12, "interband_onset_eV": null, "reflectance_percent": {"450 nm": 52, "550 nm": 50, "633 nm": 50, "650 nm": 49}, "permittivity_at_633_nm": {"ε1": 7.6, "ε2": 20}, "interband_ε2": {"0.5 eV": 11, "0.75 eV": 11, "1 eV": 15, "1.25 eV": 14, "1.5 eV": 12, "2 eV": 20, "3 eV": 16, "5 eV": 5.9}, "colour_CIELAB": {"L*": 76, "a*": -1, "b*": -2, "C*": 2}, "sunlight_absorbed_by_an_opaque_piece_percent": 46, "daylight_through_a_10_nm_film_percent": 22, "width_of_hyperbolic_range_eV": 0.56, "absorption_of_a_small_sphere_in_water_um2_per_um3": {"400 to 700 nm": 13, "700 to 1350 nm": 6.4}, "mean_interband_ε2_from_800_to_2500_nm": 13}, "structure": {"cell": {"a": 5.139, "c": 10.712}, "sites": [["Ba", "2g", 0, 0.5, 0.2398], ["Ag", "1a", 0, 0, 0], ["Zn", "1b", 0.5, 0.5, 0], ["Zn", "2g", 0, 0.5, 0.6181], ["Bi", "1c", 0.5, 0.5, 0.5], ["Bi", "1d", 0, 0, 0.5], ["Bi", "2g", 0, 0.5, 0.8714]], "relaxed_in": "r²SCAN+rVV10", "starting_structure": "a calculated one from the Alexandria database"}, "ground_state": {"method": "r²SCAN+rVV10", "program": "dft", "energy_above_hull_meV_per_atom": 54, "magnetic_order": "none"}, "notes_on_the_results": {"notes": ["The free electrons' plasma energy is 4.57 eV (5.6 across c and 0.9 along c). The plasmon is given for light polarised across c, where the crystal conducts best. That polarisation's ε₁ first rises through zero at 1.54 eV, but with an ε₂ of 13 that is too damped to count as a plasmon. The lowest zero that is sharp, or has little loss, is the plasmon at 11.12 eV.", "Up to 8 eV, the mean ε₂ of the transitions between bands has local peaks of 15 at 1.0 eV and 20 at 2.4 eV. For light polarised across c, the ε₂ of the transitions between bands is already over 1 at 0.3 eV, the lowest energy that is looked at, so no onset is given. A clear window, in which it stays under 1 just above the plasmon, is looked for only where the plasmon lies under 5 eV.", "At 633 nm, depending on the polarisation, it reflects 48% across c and 53% along c, a contrast of 4 points by the unrounded values.", "Between 0.5 and 5 eV, a small sphere of it in water absorbs with its most prominent peak at 1.51 eV, where its cross-section for each volume is 9.1 μm² per μm³ and ε is −1.1 + 13i for the polarisation that absorbs most. By 5 eV that cross-section has risen further, to 91. The sphere's plasmon needs ε₁ near −3.5 and a small ε₂.", "From 0.3 eV, the lowest energy that is looked at, to 0.86 eV the crystal is hyperbolic: ε₁ is negative for one polarisation and positive for another, and in both larger in size than ε₂. The loss matters least at 0.52 eV, where ε is −98 + 34i across c and 22 + 5.9i along c. Its upper end is set by the negative ε₁, and just beyond it ε is −20 + 20i across c."]}, "run_times": {"this_property": ["r²SCAN+rVV10 single point with independent-particle optics (10 atoms, 216 k-points, 156 bands, k·p interpolation between the k-points): 77 s on 4 vCPUs (AMD EPYC)."]}}